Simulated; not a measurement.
{"formula": "CsSbSe2", "space_group": "P2_1/c", "property": "relaxed structure and ground state", "method": {"name": "revPBE", "program": "dft", "in_general": "The crystal is relaxed with density functional theory in a plane-wave PAW code, using revPBE, a GGA functional, with spin. DFT starts from a learned potential's guess (PET-MAD or PET-OMat) where that lies near the starting structure, and from the starting structure too where the guess goes far. A few collinear magnetic orders are tried wherever a moment survives, and the relaxation keeps the starting symmetry unless such an order lowers it. All this is at 0 K, for perfectly ordered crystals, without zero-point energy, spin–orbit coupling, a Hubbard U or long-range dispersion forces."}, "structure": {"cell": {"a": 8.488, "b": 10.595, "c": 7.667, "beta": 103.12}, "sites": [["Cs", "4e", 0.1558, 0.5614, 0.2887], ["Sb", "4e", 0.4021, 0.1604, 0.3628], ["Se", "4e", 0.1971, 0.2457, 0.5471], ["Se", "4e", 0.3117, 0.5693, 0.8096]], "relaxed_in": "revPBE", "starting_structure": "a measured one from the Crystallography Open Database", "before_relaxation": {"space_group": "P2_1/c", "cell": {"a": 15.47, "b": 10.161, "c": 7.422, "beta": 102.07}, "sites": [["Cs", "4e", 0.1638, 0.061, 0.2057], ["Cs", "4e", 0.3268, 0.5705, 0.2808], ["Sb", "4e", 0.0443, 0.6689, 0.1373], ["Sb", "4e", 0.4498, 0.1643, 0.3532], ["Se", "4e", 0.0854, 0.0627, 0.7108], ["Se", "4e", 0.1523, 0.7426, 0.9416], ["Se", "4e", 0.3315, 0.2482, 0.0303], ["Se", "4e", 0.4061, 0.5771, 0.8084]]}}, "values": {"volume_Å3_per_atom": 41.97, "density_g_per_cm3": 4.08, "formation_energy_eV_per_atom": -0.701, "band_gap_eV": 1.22, "least_direct_gap_eV": 1.29, "magnetic_order": "none"}, "measured": ["Measured at an unlisted temperature: a = 15.470 Å, b = 10.161 Å, c = 7.422 Å and β = 102.07° (Doklady Akademii Nauk SSSR 252, 872, 1980; COD 1540205). The relaxed volume is 17.7% larger. The relaxed crystal is more symmetric than the measured one: its cell's shape differs by strains of up to 3.9%, and its atoms are displaced by up to 0.27 Å. The measured crystal has twice as many atoms in its primitive cell."], "notes_on_the_results": {"notes": ["Relaxed CsSbSe₂: space group P2_1/c, 16 atoms in the primitive cell, 41.97 Å³ per atom, 4.08 g/cm³", "The crystal began in space group P2_1/c with 32 atoms in the primitive cell, and ended within 0.03 Å of this higher symmetry.", "Neighbours: Cs has 8 Se at 3.80 to 4.18 Å [1 more Se at 4.95 Å]. Sb has 4 Se (3 at 2.56 to 2.82 and 1 at 3.22 Å) [SbSe₄, with angles of 89 to 170°]. Se1 has 2 Sb at 2.64 and 2.82 Å (103° apart) and 4 Cs at 3.80 to 4.06 Å. Se2 has 2 Sb at 2.56 and 3.22 Å (91° apart) and 4 Cs at 3.91 to 4.18 Å.", "The strongest bonds, judged by their lengths, form layers, and the shortest contact between those is Sb–Se at 3.22 Å.", "DFT ends in this structure both from the starting structure and from a learned potential's guess.", "Formation energy: −0.701 eV per atom, from bcc Cs (space group Im-3m), rhombohedral Sb (space group R-3m) and trigonal Se (space group P3_121).", "Magnetism: no moments survive from a start with parallel spins.", "Band gap (revPBE): 1.22 eV, indirect, from a point near k = (0.16, 0.06, 0.3) to the zone-boundary point k = (0.5, 0, 0). The least direct gap is 1.29 eV, at the zone-boundary point k = (0.5, 0, 0). Here k is in the reciprocal axes of the conventional cell."]}, "run_times": {"this_calculation": ["The learned potential PET-MAD, first guess at the structure, which DFT may not use (32 atoms): 12 s on 4 vCPUs (AMD EPYC).", "revPBE single point, 2 runs (32 atoms, 12 k-points, spin-polarised): 16 to 18 s each on 16 vCPUs (Intel Xeon).", "revPBE single point (16 atoms, 16 k-points, spin-polarised): 15 s on 4 vCPUs (AMD EPYC).", "revPBE relaxation, 6 runs: from 9 s (16 atoms, 60 k-points, 2 steps) to 1.9 min (32 atoms, 12 k-points, 12 steps) on 16 vCPUs, summing to 3.4 min.", "revPBE relaxation (16 atoms, 16 k-points, 9 steps): 33 s on 4 vCPUs (AMD EPYC).", "revPBE single point with band energies, 2 runs (16 atoms, 16 k-points): 15 s (bands at 69 k-points) and 25 s (bands at 37 k-points) on 16 vCPUs.", "revPBE single point with band energies (16 atoms, 16 k-points, bands at 15 k-points): 12 s on 4 vCPUs (AMD EPYC).", "Together these used 78 vCPU-minutes."]}}